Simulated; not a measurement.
{"formula": "NaAg2YF6", "space_group": "C2/m", "property": "spin–orbit splittings at the band edges", "method": {"name": "r²SCAN with spin–orbit coupling", "program": "dft", "known_error": "In our tests on 11 semiconductors with no atom heavier than tellurium, r²SCAN's split-off energies were typically 5% under the measured ones (in Carrier and Wei, arXiv:cond-mat/0403409), while its gaps are usually too narrow, and its spin splittings have had only one test against measurement (Sakano et al., arXiv:1205.3005)."}, "notes": ["The bands, and so the gap, were made self-consistent with spin–orbit coupling, with no atom moved.", "The crystal has an inversion, which with time reversal keeps every level twofold, so no band's spins are split.", "Coordinates of k are in the reciprocal axes of the conventional cell.", "The remaining notes are on the crystal's structure and ground state.", "r²SCAN puts Cu's and Ag's filled d levels too high, so such a compound's gap is typically 1 to 2 eV too narrow, and can close."], "structure": {"cell": {"a": 10.222, "b": 6.036, "c": 5.925, "beta": 125.19}, "sites": [["Na", "2a", 0, 0, 0], ["Ag", "4i", 0.2466, 0, 0.7711], ["Y", "2d", 0, 0.5, 0.5], ["F", "4i", 0.2583, 0, 0.3984], ["F", "8j", 0.0748, 0.2524, 0.8184]], "relaxed_in": "r²SCAN", "starting_structure": "a calculated one from the Alexandria database"}, "values": {"r²SCAN_gap_without_the_coupling_eV": 2.88, "r²SCAN_gap_with_the_coupling_eV": 2.76, "valence_top_at": "zone-boundary point k = (1, 0, 0)", "conduction_bottom_at": "Γ", "valence_spin_splitting_meV": 0, "valence_spin_splitting_coefficient_α_eV_Å": 0, "conduction_spin_splitting_meV": 0, "conduction_spin_splitting_coefficient_α_eV_Å": 0}, "ground_state": {"method": "r²SCAN", "program": "dft", "energy_above_hull_meV_per_atom": 79, "magnetic_order": "none"}, "notes_on_the_results": {"notes": ["Without the coupling, neither edge is a threefold level that lies clear of the other bands, so no split-off energy is given.", "The remaining notes are on the crystal's structure and ground state.", "The crystal's relaxation began in space group P-1 with 10 atoms in the primitive cell, and ended within 0.03 Å of the higher symmetry of space group C2/m."]}, "run_times": {"this_property": ["r²SCAN+SOC single point with band energies (10 atoms, 4×4×4 k-mesh, with a search for the band edges over many further k-points): 6 s on 16 vCPUs (AMD EPYC)."]}}